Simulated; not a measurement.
{"formula": "RaOs2F12", "space_group": "P-1", "property": "electric field gradients and quadrupole couplings", "method": {"name": "r²SCAN+rVV10", "program": "dft", "known_error": "These runs use the DFT code's usual PAW data, as the ground state did."}, "notes": ["The gradients are for atoms at rest. Vzz is the tensor's principal value of largest size. A coupling is the size of eQVzz/h, for the isotope's tabulated quadrupole moment Q (Stone, IAEA, INDC(NDS)-0833, 2021). A site's number counts its element's sites in the structure's order.", "Spin–orbit coupling is left out, which can move the gradients at and beside Os. In our tests it moved some heavy elements' by next to nothing, and Bi's in Bi₂Se₃ by over half.", "We haven't compared a gradient at Ra and Os with measurement, so the known error doesn't cover it.", "The gradients are those of the magnetic state, whose order, uneven filling of the orbitals or slight distortion can give a site a gradient or an asymmetry that the structure's symmetry forbids. Where it makes a site's atoms differ, the largest is given. An NQR line leaves out the hyperfine field of that order, which would split it.", "The gradient at Os depends on how its open d shell is filled, which spin–orbit coupling, left out here, can change. In our tests on four salts of Fe with nearly degenerate d orbitals, the splittings were mostly 1.6 to 3 times too large.", "The remaining notes are on the crystal's structure and ground state.", "Nearly all the compounds of Ra from which the hull is built are copies of like elements' compounds, so a missing competing phase is likelier than usual.", "Without a U, the gap in r²SCAN+rVV10 of a compound with moments on an open d shell can be several times too narrow.", "With spin–orbit coupling a gap in r²SCAN+rVV10 is usually too narrow, so it needn't be nearer the real one than the gap without.", "The magnetic orders were compared without spin–orbit coupling, which is strong on Os, and can change which is lowest.", "r²SCAN+rVV10 can choose the wrong magnetic order, or give one to a crystal that really has none."], "caution": "The crystal's structure or ground state is in some doubt; see the notes after the results.", "values": {"sites": {"Ra": {"Vzz_1e21_V_per_m2": 9.24, "asymmetry": 0.4}, "Os": {"Vzz_1e21_V_per_m2": -2.37, "asymmetry": 0.75, "Vzz_axis": "at 45° to its shortest bond (to F)", "isotope": "189Os", "quadrupole_coupling_size_MHz": 49.2, "highest_NQR_line_MHz": 26.8}, "F1": {"Vzz_1e21_V_per_m2": 13.9, "asymmetry": 0.15}, "F2": {"Vzz_1e21_V_per_m2": 14.6, "asymmetry": 0.03}, "F3": {"Vzz_1e21_V_per_m2": 12.4, "asymmetry": 0.22}, "F4": {"Vzz_1e21_V_per_m2": 14.0, "asymmetry": 0.04}, "F5": {"Vzz_1e21_V_per_m2": 14.5, "asymmetry": 0.01}, "F6": {"Vzz_1e21_V_per_m2": 12.7, "asymmetry": 0.23}}}, "structure": {"cell": {"a": 4.975, "b": 4.976, "c": 8.872, "alpha": 92.98, "beta": 102.15, "gamma": 96.65}, "sites": [["Ra", "1a", 0, 0, 0], ["Os", "2i", 0.314, 0.394, 0.7205], ["F", "2i", 0.0305, 0.8262, 0.3082], ["F", "2i", 0.1595, 0.675, 0.621], ["F", "2i", 0.2265, 0.5346, 0.9106], ["F", "2i", 0.3338, 0.3918, 0.2245], ["F", "2i", 0.3953, 0.2421, 0.5446], ["F", "2i", 0.464, 0.112, 0.8432]], "relaxed_in": "r²SCAN+rVV10", "starting_structure": "a guess, made by putting other elements into another crystal's structure, with its cell estimated from like compounds, by learned potentials and a fit to DFT's volumes"}, "ground_state": {"method": "r²SCAN+rVV10", "program": "dft", "energy_above_hull_meV_per_atom": 0, "magnetic_order": "antiferromagnetic"}, "notes_on_the_results": {"notes": ["By Löwdin's projections in the DFT code, Os's d orbitals hold 5.37 electrons, and dxy + dx²−y² − (dxz + dyz)/2 − dz² is +0.01, with z along the axis of Vzz. These counts move charge from anions to cations, so they compare only between sites with like neighbours, and to about 0.03 electron. A positive imbalance makes Vzz more positive, but uneven p orbitals, which aren't counted, often outweigh it.", "The remaining notes are on the crystal's structure and ground state.", "The crystal's relaxation moved far from the starting structure.", "The crystal's relaxation began in space group P1 with 15 atoms in the primitive cell, and ended within 0.03 Å of the higher symmetry of space group P-1.", "The ground state's band edges weren't searched for again with spin–orbit coupling, so its gap with that may be too wide."]}, "run_times": {"this_property": ["r²SCAN+rVV10 single point with electric field gradients (30 atoms, 96 k-points, spin-polarised): 68 s on 16 vCPUs (Intel Xeon).", "r²SCAN+rVV10 single point (30 atoms, 96 k-points, spin-polarised): 2.4 min on 16 vCPUs (Intel Xeon).", "Together these used 56 vCPU-minutes."]}}